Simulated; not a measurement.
{"formula": "In2Se5", "space_group": "C2/m", "property": "infrared spectrum", "method": {"name": "r²SCAN+rVV10, from the harmonic vibrations at Γ and the Born charges, with the response to a field in r²SCAN", "program": "dft", "known_error": "In our tests of r²SCAN on 200 measured infrared and Raman lines of 41 crystals, half of the frequencies were within 1.6% and nine in ten within 7%, soft ones worst, but no intensity was compared with a measurement."}, "notes": ["By symmetry, the optical modes are 6Ag + 3Bg, seen in Raman spectra alone; and 3Au + 6Bu, seen in infrared spectra alone.", "Only a few kinds of bond are examined in naming a mode's motion, so it may also stretch others.", "The lines are at their harmonic, transverse frequencies, and a negative one is imaginary. Stability away from Γ wasn't calculated. Intensities are areas, averaged over directions and for a mole of the formula as it's written. A relative one has the largest as 100, and is null where symmetry forbids the line. Brackets give the direction of the field that is absorbed. Only the main shares of the kinetic energy are given."], "caution": "Some of these results are doubtful; see the notes after them.", "structure": {"cell": {"a": 12.684, "b": 3.935, "c": 9.192, "beta": 123.75}, "sites": [["In", "4i", 0.3883, 0, 0.6129], ["Se", "2a", 0, 0, 0], ["Se", "4i", 0.1761, 0, 0.6113], ["Se", "4i", 0.4022, 0, 0.0926]], "relaxed_in": "r²SCAN+rVV10", "starting_structure": "a calculated one from the Open Quantum Materials Database"}, "values": {"infrared_active_lines": 9, "strongest_line_cm-1": null, "as_calculated_for_the_unstable_structure": {"strongest_line_cm-1": null, "its_intensity_km_per_mol": null, "total_intensity_km_per_mol": 2308, "highest_polar_longitudinal_frequency_cm-1": 258, "lines": [{"frequency_cm-1": -96, "symmetry": "Au (∥ b)", "relative_intensity": 100, "raman_active": false, "kinetic_energy": "Se 100%", "motion": "stretches Se–Se"}, {"frequency_cm-1": 43, "symmetry": "Au (∥ b)", "relative_intensity": 1, "raman_active": false, "kinetic_energy": "Se 73%, In 27%"}, {"frequency_cm-1": 45, "symmetry": "Bu (⊥ b)", "relative_intensity": 0, "raman_active": false, "kinetic_energy": "Se 78%, In 22%"}, {"frequency_cm-1": 50, "symmetry": "Ag", "relative_intensity": null, "raman_active": true, "kinetic_energy": "In 55%, Se 45%"}, {"frequency_cm-1": 65, "symmetry": "Bg", "relative_intensity": null, "raman_active": true, "kinetic_energy": "In 69%, Se 31%"}, {"frequency_cm-1": 90, "symmetry": "Ag", "relative_intensity": null, "raman_active": true, "kinetic_energy": "In 61%, Se 39%"}, {"frequency_cm-1": 124, "symmetry": "Bu (⊥ b)", "relative_intensity": 3, "raman_active": false, "kinetic_energy": "Se 90%"}, {"frequency_cm-1": 136, "symmetry": "Bg", "relative_intensity": null, "raman_active": true, "kinetic_energy": "Se 100%", "motion": "stretches Se–Se"}, {"frequency_cm-1": 147, "symmetry": "Bu (⊥ b)", "relative_intensity": 9, "raman_active": false, "kinetic_energy": "Se 78%, In 22%", "motion": "stretches In–Se"}, {"frequency_cm-1": 151, "symmetry": "Ag", "relative_intensity": null, "raman_active": true, "kinetic_energy": "Se 98%"}, {"frequency_cm-1": 164, "symmetry": "Ag", "relative_intensity": null, "raman_active": true, "kinetic_energy": "Se 74%, In 26%", "motion": "stretches In–Se"}, {"frequency_cm-1": 172, "symmetry": "Au (∥ b)", "relative_intensity": 16, "raman_active": false, "kinetic_energy": "Se 64%, In 36%", "motion": "stretches In–Se"}, {"frequency_cm-1": 178, "symmetry": "Bu (⊥ b)", "relative_intensity": 7, "raman_active": false, "kinetic_energy": "Se 100%", "motion": "stretches Se–Se"}, {"frequency_cm-1": 180, "symmetry": "Bg", "relative_intensity": null, "raman_active": true, "kinetic_energy": "Se 69%, In 31%", "motion": "stretches In–Se"}, {"frequency_cm-1": 183, "symmetry": "Ag", "relative_intensity": null, "raman_active": true, "kinetic_energy": "Se 99%", "motion": "stretches In–Se"}, {"frequency_cm-1": 202, "symmetry": "Bu (⊥ b)", "relative_intensity": 7, "raman_active": false, "kinetic_energy": "Se 66%, In 34%", "motion": "stretches In–Se"}, {"frequency_cm-1": 249, "symmetry": "Bu (⊥ b)", "relative_intensity": 7, "raman_active": false, "kinetic_energy": "Se 61%, In 39%", "motion": "stretches In–Se"}, {"frequency_cm-1": 255, "symmetry": "Ag", "relative_intensity": null, "raman_active": true, "kinetic_energy": "In 55%, Se 45%", "motion": "stretches In–Se"}]}}, "ground_state": {"method": "r²SCAN+rVV10", "program": "dft", "energy_above_hull_meV_per_atom": 55, "magnetic_order": "none"}, "notes_on_the_results": {"notes": ["The mode at 96i cm⁻¹ would give the strongest line if its frequency were real. No line or strength counts as a value, since the structure is unstable.", "The Born charges, as means over directions and each element's atoms, are 2.67 for In and −1.07 for Se. A line's dipole needn't follow from the mean Born charges, since their principal values run from 1.72 to 3.18 for In and from −4.79 to 8.53 for Se.", "An imaginary frequency means that in r²SCAN+rVV10 the crystal would distort along that vibration. Moving the atoms along the vibration at 96i cm⁻¹ would lower the space group to C2.", "The remaining notes are on the crystal's structure and ground state.", "Another structure of this formula, one built by analogy with a form of In₂Te₅, in space group Cc, lies 36 meV per atom below the crystal.", "At its size, the gap in r²SCAN+rVV10 is typically 20 to 40% too narrow, by our tests, and can be under half the real one."]}, "run_times": {"this_property": ["r²SCAN+rVV10 finite-difference Γ-point phonons with their ground state (7 atoms, 120 k-points): 75 s on 16 vCPUs (Intel Xeon).", "r²SCAN DFPT permittivity and Born charges with their ground state (7 atoms, 120 k-points, further k-points of its own for the field's response): 2.8 min on 4 vCPUs (Intel Xeon Platinum 8488C).", "Together these used 31 vCPU-minutes."]}}